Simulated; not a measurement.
{"step": "SiI3N(CH3)2* → SiI2N(CH3)2* + I*", "face": "C54-TiSi₂(111)", "about": "Part of a network of reactions for the thermal atomic layer deposition of TiSi2 on itself. The slab was cut from the crystal at rev-vdW-DF2's lattice (a = 4.805, b = 8.267, c = 8.541 Å), and is 6.9 Å thick, with its lowest 42% of atoms held and Si outermost. In rev-vdW-DF2 it had the lowest surface energy of 26 endings of 9 low-index faces that aren't polar, each in its smallest cell, at chemical potentials midway between those of the film's equilibria with its two neighbouring solids. In rev-vdW-DF2's tests of this slab with Cl, CO and an adatom, a finer k-mesh than the energies' moved an energy of adsorption by up to 0.01 eV (1.1%), a wider cell (where the site was the same) by 0.006 eV (0.5%), and more held layers by 0.04 eV (3.5%), where the percentages are of those energies' mean size. The film is taken to be this form of the crystal, though it may grow in another, or be amorphous.", "method": "Plane-wave PAW DFT in our DFT code. rev-vdW-DF2 made the structures and vibrations, from starts that learned potentials proposed, and r²SCAN+rVV10, optB88-vdW and RPBE are single points on those structures. optB88-vdW is close kin to rev-vdW-DF2, so their agreement shows little, and RPBE has no dispersion, so it binds large fragments too weakly. A star marks what is adsorbed. Each fragment is alone in its cell on a clean face, where a film that grows is crowded and rough. Energies are electronic, with no zero-point energy unless they say so. The slab is Ti24Si48, with its lowest 30 atoms held, in a cell of 1.36 nm² by 25 Å, with a dipole correction. Its k-mesh is 2×2 shifted for structures and 3×3 for energies, which are extrapolated from a Gaussian smearing of 0.2 eV. Each energy had a search for lower electronic states. rev-vdW-DF2's also tested for a magnet, and the other methods have spin only where it found one. Wavenumbers are with the slab held still, so by the reduced mass the stretch of a bond to one of its atoms is too low, by up to about half where that atom is much the lighter. Reactants and products are each at their lowest found, and apart, from runs that aren't among those timed here. For a metal complex that any cycle doses, a whole silane, H2, O2, O3 and N2O, that is only among the forms in which it lands from the gas. Free molecules and solids were relaxed in rev-vdW-DF2 too, in cells and meshes of their own, and each method has one cutoff for them and the slab. Atoms count as bonded within 1.22 times the sum of their covalent radii plus 0.1 Å, and hollows of different stacking aren't told apart.", "search": "The learned potential PET-MAD began 18 scans and 40 guesses with the bonds half made, and refined the lowest, which it also tried at 24 other places. Another learned potential climbed from 32 copies of the lowest tops. DFT tried 3 of the lowest paths, and a lower one may exist. Moves between sites and conformers are taken to be faster than the step. One calculator jumped between all these structures, which is the likely cause of any warning on its trajectory's energy.", "known_errors": ["Against 15 barriers of small molecules on Ru, Rh, Ir and NiAl, derived from measurements (three are those of functionals that match molecular beams, one of them RPBE), the mean absolute error was 0.41 eV (46% of the mean size) in rev-vdW-DF2, 0.50 (55%) in r²SCAN+rVV10, 0.35 (39%) in optB88-vdW and 0.16 (18%) in RPBE. On average rev-vdW-DF2 put the 7 from the gas 0.56 eV (77%) too low, the 5 splittings on the surface 0.29 eV (31%) too low and the 3 recombinations 0.28 eV (22%) too high. In rev-vdW-DF2, 29 differences between them of over 0.2 eV (0.87 on average) were 58% off, and 86% had the right sign. So rev-vdW-DF2 missed our pass mark (0.2 eV and 25%, with differences under 50% off and 85% right in sign). RPBE met it. Trends between faces are barely tested. No measured case had a halogen, a precursor or a large ligand, or was on Mo or a silicide.", "A random 162 steps were searched again on PET-MAD alone, about three times as hard and from another seed. In rev-vdW-DF2 its top was over 0.1 eV lower (about 14% of a typical barrier) in 24, and that much higher in 11. Only 10 of the lower ones were converged saddles that lead to the products, and those were at most 0.5 eV lower.", "As a test of the program alone, VASP made r²SCAN+rVV10 single points on the same structures for 1099 steps of smaller fragments without spin. Its barriers differed from our DFT code's by a mean 0.004 eV (0.6% of their mean size), and by at most 0.03."], "outcome": "The top is a saddle that was converged on DFT's forces, with a negative curvature along its mode. DFT relaxations from its two sides gave the structures before and after it. Those could stop at 0.05 eV/Å, so either may be a shelf and no true minimum.", "top_above_the_reactants_eV": {"rev-vdW-DF2": 0.27, "r²SCAN+rVV10": 0.39, "optB88-vdW": 0.29, "RPBE": 0.44, "range": "0.17 eV, 49% of their mean size (0.12 eV without RPBE)"}, "top_above_the_free_molecule_eV": {"rev-vdW-DF2": -0.65, "r²SCAN+rVV10": -0.51, "optB88-vdW": -0.72, "RPBE": 0.87, "range": "1.59 eV, 231% of their mean size (0.21 eV without RPBE)", "signs": "differ, but only by RPBE's"}, "reaction_energy_eV": {"rev-vdW-DF2": -1.31, "r²SCAN+rVV10": -1.26, "optB88-vdW": -1.22, "RPBE": -1.01, "range": "0.30 eV, 25% of their mean size (0.09 eV without RPBE)", "signs": "agree"}, "rates": {"about": "By transition-state theory, at kT/h over the highest in free energy of the top and the two sides, with no tunnelling, diffusion or count of equivalent paths. Where two fragments meet, a constant is per site, and is to be multiplied by both coverages. The adsorbate's atoms vibrate harmonically on a rigid slab, with imaginary modes and those under 50 cm⁻¹ raised to that, which understates the entropy of what is loosely bound.", "°C": [200, 300, 400], "forward": {"rev-vdW-DF2_zero_point_change_to_the_top_eV": -0.01, "rev-vdW-DF2_prefactor_over_the_top_at_300_°C_per_s": "1.3e+12", "log10_rate_constant_per_s": {"rev-vdW-DF2": [9.4, 9.8, 10.2], "r²SCAN+rVV10": [8.1, 8.8, 9.3], "optB88-vdW": [9.2, 9.7, 10.1], "RPBE": [7.5, 8.3, 8.9], "range": [1.9, 1.5, 1.3], "range_without_RPBE": [1.3, 1.0, 0.9]}}, "backward": {"rev-vdW-DF2_zero_point_change_to_the_top_eV": -0.02, "rev-vdW-DF2_prefactor_over_the_top_at_300_°C_per_s": "3.9e+12", "log10_rate_constant_per_s": {"rev-vdW-DF2": [-4.1, -1.2, 0.9], "r²SCAN+rVV10": [-4.8, -1.7, 0.4], "optB88-vdW": [-3.3, -0.5, 1.4], "RPBE": [-2.7, 0.0, 1.9], "range": [2.1, 1.7, 1.5], "range_without_RPBE": [1.5, 1.2, 1.0]}}, "from_the_gas": {"about": "Of an ideal gas that is trapped at every collision, and then either leaves or takes this step, on 15 sites a nm².", "collisions_per_site_and_s_at_10_Pa": [3800.0, 3400.0, 3200.0], "log10_chance_per_collision": {"rev-vdW-DF2": [-0.4, -1.2, -1.9], "r²SCAN+rVV10": [-1.6, -2.4, -2.9], "optB88-vdW": [-0.1, -0.6, -1.3], "RPBE": [-16.3, -14.5, -13.2], "range": [16.2, 13.9, 11.9], "range_without_RPBE": [1.5, 1.8, 1.6]}}}, "in_rev-vdW-DF2": {"apart": {"SiI3N(CH3)2*": "I to 1 Ti", "SiI2N(CH3)2*": "N to 1 Si; Si to 1 Si and 1 Ti", "I*": "I to 1 Si and 1 Ti"}, "along_the_path": {"before": {"eV_against_the_top_on_the_structures_mesh": -0.16, "parting_Si10–I13_Å": 2.47, "bonded": "no bond to the slab"}, "top": {"eV_against_the_top_on_the_structures_mesh": 0.0, "parting_Si10–I13_Å": 2.77, "bonded": "N to 1 Si; I to 1 Si and 1 Ti"}, "after": {"eV_against_the_top_on_the_structures_mesh": -0.57, "parting_Si10–I13_Å": 4.78, "bonded": "N to 1 Si; Si to 1 Si; I to 1 Ti; I to 1 Si and 1 Ti"}}, "at_the_top": {"bonds_to_the_slab_Å": {"N5–Si(s)": [2.15], "I13–Ti(s)": [3.0], "I13–Si(s)": [3.04]}, "own_bonds_Å": {"C1–N5": 1.49, "N5–C6": 1.49, "N5–Si10": 1.86, "Si10–I11": 2.51, "Si10–I12": 2.49, "Si10–I13": 2.77}, "bader_charge_e": -0.37, "bader_charges_e": {"C1": 0.27, "N5": -1.45, "C6": 0.25, "Si10": 1.45, "I11": -0.42, "I12": -0.4, "I13": -0.26}, "work_function_eV": {"clean": 4.68, "with_it": 4.38}, "d_band_centre_of_the_bonded_atoms_when_clean_eV": 1.13, "largest_move_of_a_slab_atom_Å": 0.17, "wavenumbers_cm-1": "32i 22 24 25 41 49 52 82 84 90 139 167 199 240 244 265 313 361 388 416 526 852 995 1068 1092 1129 1198 1381 1406 1416 1426 1434 1446 2919 2924 2992 2993 3010 3033", "structure_Å": "C1 0.00 0.00 2.78; H2 0.04 -0.14 3.87; H3 0.43 0.98 2.51; H4 0.59 -0.79 2.29; N5 -1.40 -0.09 2.29; C6 -1.93 -1.46 2.56; H7 -1.33 -2.19 2.00; H8 -2.97 -1.54 2.22; H9 -1.88 -1.68 3.64; Si10 -2.58 1.19 2.96; I11 -2.86 0.59 5.39; I12 -1.43 3.40 2.92; I13 -5.15 1.03 1.96; Si(s) -1.35 0.18 0.16; Ti(s) -5.59 1.80 -0.91; Si(s) -7.29 0.09 0.01"}}, "notes": ["SiI3N(CH3)2* is taken as it lands from the gas, with no full bond from its Si to the slab. A form with one may be much lower, and may be the one in which it lands on another face.", "In RPBE the reactant lies above the free molecule at this structure, so that method's rates here mean little."], "run_times": ["a search for a fragment's poses with the learned potential PET-MAD (85 atoms): 881 s on 16 vCPUs (AMD EPYC).", "a search for a step's saddles with the learned potential PET-MAD (85 atoms): 1,489 s on 16 vCPUs (AMD EPYC).", "rev-vdW-DF2 search for a saddle and its ends in our DFT code, with the learned potential PET-MAD choosing the steps (85 atoms): 969 s on 16 vCPUs (AMD EPYC).", "rev-vdW-DF2 relaxation of a slab in our DFT code (72 atoms): 25 s on 16 vCPUs (AMD EPYC).", "rev-vdW-DF2 single point on a slab in our DFT code, with a search for lower electronic states, 3 runs (72 to 85 atoms): 14 to 383 s each on 16 vCPUs (AMD EPYC).", "r²SCAN+rVV10 single point on a slab in our DFT code, with a search for lower electronic states, 2 runs (72 to 85 atoms): 85 to 189 s each on 16 vCPUs (AMD EPYC).", "optB88-vdW single point on a slab in our DFT code, with a search for lower electronic states, 2 runs (72 to 85 atoms): 27 to 77 s each on 16 vCPUs (AMD EPYC).", "RPBE single point on a slab in our DFT code, with a search for lower electronic states, 2 runs (72 to 85 atoms): 19 to 47 s each on 16 vCPUs (AMD EPYC).", "searches for saddles and their ends with a learned potential, and not DFT (85 atoms): 24 s on one shared H100.", "rev-vdW-DF2 force constants of an adsorbate by finite differences in our DFT code, 3 runs (85 atoms): 340 to 579 s each on 16 vCPUs (AMD EPYC)."]}